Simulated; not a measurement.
{"formula": "NaPrO2", "space_group": "I4_1/amd", "property": "lattice thermal conductivity", "of": {"temperature_K": 600}, "method": {"name": "the phonons' Boltzmann equation with three-phonon, four-phonon and isotope scattering, and wave-like tunnelling between branches, on forces from r²SCAN", "program": "Our DFT code, phono3py 4.13 and FourPhonon 1.3, with our own scripts for the force constants", "known_error": "In our test of r²SCAN near 300 K on 7 crystals with such strongly damped phonons, it was typically a factor of 1.4 from the measured value, and mostly too low."}, "notes": ["The crystal is taken as perfectly ordered, and any mixing of its elements on one kind of site, as in a solid solution, would usually lower the conductivity, and greatly if their masses differ widely.", "The conductivity is a mean over directions, for the perfect lattice as it is at 0 K, whether or not that survives to this temperature.", "The force constants were fitted to the forces in 90 randomly displaced supercells, with Born charges found by perturbation theory in our DFT code with r²SCAN.", "The strongest bonds set the cubic forces' share, which says little of a loosely held atom.", "The carriers' medians are weighted by the heat that each mode carries, and that of the free path needn't be the product of the other two. These medians follow whichever modes still carry the heat, so more scattering can raise them.", "Branches are counted from the lowest at each wavevector.", "The phonons' mesh has 1,210 wavevectors, and a listed mode's share of the heat is that of all its equivalent wavevectors together. The modes nearest Γ also stand for the longer waves that the mesh misses, so their shares, and those of the lowest frequencies, depend on the mesh. The four-phonon rates are sampled at random, so the lifetime and share of a mode that is scattered mostly that way can be far off.", "Tunnelling between branches is in the conductivity, and is left out of the shares of the heat and of the medians.", "The 4f levels of Pr, which scatter phonons and hold heat in a real crystal, are left out.", "Wavevectors q are in the reciprocal axes of the conventional cell.", "Our tests of these vibrations against measurement had no crystal with a partly filled 4f shell in the core.", "The remaining notes are on the crystal's structure and ground state.", "Pr is calculated as trivalent, with its 4f electrons held in the core, so their moment and levels are left out. Its PAW file is pslibrary's, regenerated with an added f projector that was set by agreement with VASP.", "Pr's filled 4f level can really lie above the anions' bands, and narrow the gap greatly.", "The gap in r²SCAN is usually too narrow, unless a real 4f level lies inside it."], "caution": "Some of these results are doubtful; see the notes after them.", "structure": {"origin_choice": 2, "cell": {"a": 4.784, "c": 11.135}, "sites": [["Na", "4a", 0, 0.75, 0.125], ["Pr", "4b", 0, 0.25, 0.375], ["O", "8e", 0, 0.25, 0.156]], "relaxed_in": "r²SCAN", "starting_structure": "a calculated one from the Materials Project"}, "values": {"conductivity_W_per_m_K": 2.9, "conductivity_by_axis_W_per_m_K": {"a": 2.9, "b": 2.9, "c": 2.8}, "isotopically_pure_conductivity_W_per_m_K": 2.9, "conductivity_in_100_nm_grains_W_per_m_K": 2.2, "conductivity_by_axis_within_one_100_nm_grain_W_per_m_K": {"a": 2.2, "b": 2.2, "c": 2.3}, "frequency_below_which_heat_is_carried_in_100_nm_grains_cm-1": {"50%": 77, "90%": 293}, "percent_of_heat_by_the_lowest_three_branches_in_100_nm_grains": 61, "lattice_thermal_diffusivity_mm2_per_s": 1.1, "isochoric_heat_capacity_MJ_per_m3_K": 2.51, "heat_carriers": {"median_free_path_nm": 18, "median_speed_km_per_s": 2.8, "median_lifetime_ps": 4.9, "percent_of_heat_capacity_that_carries_half_the_heat": 0.61}, "frequency_below_which_heat_is_carried_cm-1": {"50%": 57, "90%": 225}, "percent_of_heat_by_frequency_cm-1": {"0 to 50": 45, "50 to 100": 27, "100 to 150": 12, "150 to 200": 3, "200 to 250": 4, "250 to 300": 2, "300 to 350": 3, "over 350": 4}, "percent_of_heat_by_branch": {"1": 14, "2": 41, "3": 16, "4": 4, "5": 4, "6": 2, "7 to 24": 19}, "modes_that_carry_the_most_heat": [{"branch": 2, "at": "q = (1/11, 0, 0)", "equivalent_wavevectors": 4, "frequency_cm-1": 22, "speed_km_per_s": 3.3, "lifetime_ps": 100, "percent_of_heat": 9.5}, {"branch": 2, "at": "q = (1/11, 0, 1/5)", "equivalent_wavevectors": 8, "frequency_cm-1": 28, "speed_km_per_s": 3.2, "lifetime_ps": 35, "percent_of_heat": 5.1}, {"branch": 1, "at": "q = (1/11, 0, 0)", "equivalent_wavevectors": 4, "frequency_cm-1": 19, "speed_km_per_s": 3.0, "lifetime_ps": 36, "percent_of_heat": 2.8}, {"branch": 2, "at": "q = (2/11, 0, 1/5)", "equivalent_wavevectors": 8, "frequency_cm-1": 46, "speed_km_per_s": 3.0, "lifetime_ps": 28, "percent_of_heat": 2.8}, {"branch": 3, "at": "q = (0, 0, 1/5)", "equivalent_wavevectors": 2, "frequency_cm-1": 24, "speed_km_per_s": 4.1, "lifetime_ps": 33, "percent_of_heat": 2.2}, {"branch": 2, "at": "q = (1/11, 1/11, 0)", "equivalent_wavevectors": 4, "frequency_cm-1": 27, "speed_km_per_s": 3.0, "lifetime_ps": 30, "percent_of_heat": 2.0}, {"branch": 2, "at": "q = (2/11, 0, 0)", "equivalent_wavevectors": 4, "frequency_cm-1": 42, "speed_km_per_s": 3.0, "lifetime_ps": 36, "percent_of_heat": 1.9}, {"branch": 3, "at": "q = (1/11, 0, 1/5)", "equivalent_wavevectors": 8, "frequency_cm-1": 47, "speed_km_per_s": 5.3, "lifetime_ps": 4.8, "percent_of_heat": 1.9}], "heat_capacity_weighted_anharmonic_linewidth_percent_of_frequency": 7.8, "that_linewidth_without_four_phonon_scattering_percent": 5.0, "cubic_forces_at_classical_thermal_displacements_percent_of_harmonic": 25, "four_phonon_percent_of_heat_carrying_phonons_scattering": 26, "tunnelling_percent_of_conductivity": 16}, "ground_state": {"method": "r²SCAN", "program": "our DFT code", "energy_above_hull_meV_per_atom": 0, "magnetic_order_without_4f_moments": "none"}, "notes_on_the_results": {"notes": ["The conductivity would be 40% higher without four-phonon scattering, and unchanged in the relaxation-time approximation.", "Our own correction for the longest sound waves, which phono3py's mesh samples poorly, gives 11% of the conductivity.", "The grains' walls are taken to scatter every phonon. The conductivity in grains includes 0.47 W/(m K) of tunnelling, which was calculated again with the walls' scattering added to the modes' widths. The values by axis within one grain include tunnelling.", "Tunnelling isn't calculated again for the mean values without four-phonon scattering and with one isotope of each element, but is held at 0.46 W/(m K).", "By the fitted force constants, the lowest optical mode at Γ is 80 cm⁻¹, moving the atoms mostly along c, with 87% of its kinetic energy on Na; and the lowest mode of the waves that double the cell, at q = (1/2, 0, 1/2), is 60 cm⁻¹, moving the atoms mostly along c, with 57% of its kinetic energy on Pr and 33% on Na. A mode can be low because its atoms are heavy, so these shares needn't show which atom is held most loosely.", "At 600 K its phonons are strongly damped. Heat then also shifts their frequencies, which is left out, and can change the value by a third or more.", "A separate calculation of its harmonic spectrum, by frozen waves, found no imaginary mode at its own wavevectors.", "The remaining notes are on the crystal's structure and ground state.", "Learned potentials relaxed some other structures of this formula and put them higher, and DFT didn't calculate them, so one may still be lower."]}, "run_times": {"this_property": ["Drawing of randomly displaced supercells: 1 s on 4 vCPUs (Intel Xeon).", "Our DFT code, r²SCAN single point, 92 runs: from 8 s (24 atoms, 2×2×2 k-mesh) to 27 s (40 atoms, 2×2×2 k-mesh) on 4 vCPUs (AMD EPYC), summing to 27 min.", "Our DFT code, r²SCAN single point, 2 runs (40 atoms, 12 k-points): 11 to 12 s each on 16 vCPUs (AMD EPYC).", "Our DFT code, r²SCAN DFPT permittivity and Born charges with their ground state (8 atoms, 75 k-points, 144-point k-mesh for the field's response in a reduced basis, 384-point k-mesh for the sum of the electric susceptibility): 1.9 min on 4 vCPUs (AMD EPYC).", "phono3py and FourPhonon, phonon Boltzmann transport with three-phonon scattering and randomly sampled four-phonon processes, after a fit of force constants to given forces (8 atoms, 1,210 three-phonon q-points): 3.0 min on 16 vCPUs (AMD EPYC).", "Together these used 2.8 vCPU-hours."]}}